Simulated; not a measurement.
{"formula": "CuMgInTe3", "space_group": "Cm", "property": "point defect", "of": {"defect": "Zn on In's site"}, "method": {"name": "HSE06 supercell at one k-point, with the atoms held where r²SCAN+rVV10 left them after a search in PBEsol, and corrected for its size", "program": "VASP 6.6.1, with our DFT code for the band gap and the permittivities, and pydefect 0.10.1 for the correction"}, "notes": ["Charges from +1 to −1 were calculated, in a supercell of 48 atoms whose images lie 10.9 Å apart. There, at one mean-value k-point, away from Γ, VASP relaxed eight defect structures with PBEsol, and then, with r²SCAN+rVV10, the best at each charge that the defect held. A relaxation stops, often at its first step in the second functional, once it is predicted to gain under 4 meV more in the first or 8 meV in the second, and that gain is counted. One that runs out of steps may have up to 50 meV left. The size correction (after Kumagai and Oba) uses a static permittivity of 10.5 to 11.0 by axis.", "Only the nearest neighbours are listed, so longer bonds may be left out.", "The remaining notes are on the crystal's structure and ground state.", "r²SCAN+rVV10 puts Cu's and Ag's filled d levels too high, so such a compound's gap is typically 0.6 to 1.1 eV too narrow, and can close.", "With spin–orbit coupling a gap in r²SCAN+rVV10 is usually too narrow, so it needn't be nearer the real one than the gap without."], "caution": "Some of these results are doubtful; see the notes after them.", "structure": {"cell": {"a": 14.748, "b": 4.443, "c": 6.277, "beta": 115.18}, "sites": [["Cu", "2a", 0, 0, 0], ["Mg", "2a", 0.3384, 0, 0.3245], ["In", "2a", 0.6631, 0, 0.6373], ["Te", "2a", 0.1572, 0, 0.9131], ["Te", "2a", 0.4985, 0, 0.2042], ["Te", "2a", 0.8448, 0, 0.5957]], "relaxed_in": "r²SCAN+rVV10", "starting_structure": "a calculated one, made by putting other elements into a structure from the Materials Project or the Crystallography Open Database and relaxing it with the learned potential PET-OMat"}, "values": {"host_band_gap_eV": 1.42, "stable_charges": [0, -1], "further_charges_may_be_stable": true, "transition_levels": [{"charges": "0/-1", "above_valence_band_eV": null, "below_conduction_band_eV": null}]}, "ground_state": {"method": "r²SCAN+rVV10", "program": "our DFT code", "energy_above_hull_meV_per_atom": 27, "magnetic_order": "none"}, "notes_on_the_results": {"notes": ["VASP then ran HSE06 on two of the defect's structures and on the perfect cell, with the atoms held. Those are the states that were stable in r²SCAN or might become so, and the hybrid hasn't tested any other charge. The valence-band top is the perfect cell's highest level, moved by r²SCAN's step from its k-point to the true top, and the gap of 1.4 eV is HSE06's by our DFT code. These values leave out spin–orbit coupling, which narrows the ground state's gap by 0.12 eV.", "As the Fermi level rises through the gap, the defect's charge goes from 0 to −1. (0/−1) isn't settled: at a charge of 0, the search for a trapped hole found only one that has at most a quarter of its orbital on any one atom, and whose depth this method can't give. It isn't known whether the defect can turn positive.", "Counting from the valence-band top, the study from r²SCAN+rVV10's energies, in the same gap, has (0/−1) at 0.23 eV.", "At a charge of −1, it has 4 Te at 2.60 to 2.69 Å, where In had 4 Te at 2.77 to 2.84 Å.", "These further numbers aren't settled. By HSE06's own states, at 0 and −1, (0/−1) lies 0.04 eV inside the valence band."], "on_the_method": {"known_error": "Only two deep acceptors' levels were checked, which were 0.06 and 0.13 eV deeper than measured."}}, "run_times": {"this_property": ["Our DFT code, r²SCAN single point, 2 runs (6 atoms): 12 s (48 k-points) and 22 s (192 k-points) on 4 vCPUs (AMD EPYC).", "Our DFT code, r²SCAN single point with band energies, 2 runs (6 atoms, 135 k-points): 18 s (bands at 22 k-points) and 35 s (bands at 164 k-points) on 4 vCPUs (AMD EPYC).", "Our DFT code, HSE06 single point with band energies (6 atoms, 72 k-points, bands at 3 k-points): 80 s on 16 vCPUs (AMD EPYC).", "Our DFT code, r²SCAN single point with band energies (6 atoms, 135 k-points, bands at 4 k-points): 12 s on 4 vCPUs (Intel Xeon 6975P-C).", "Our DFT code, r²SCAN DFPT Γ-point phonons, permittivity and Born charges with their ground state (6 atoms, 135 k-points, further k-points of its own for the field's response): 4.6 min on 4 vCPUs (Intel Xeon 6975P-C).", "pydefect, finite-size charge corrections, 14 runs: 2 to 5 s each on 4 vCPUs, summing to 38 s.", "Its runs, timed or not, include those on the perfect crystal, and the semilocal search for the defect's structures."]}}